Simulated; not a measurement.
{"formula": "Ba2NdBiO6", "space_group": "C2/m", "property": "surface energy and band edges", "of": {"face": "(1 0 0)", "terminations": ["O, with 2 Ba at 0.12 Å beneath it as cut", "2 O, with NdBi at 0.34 Å beneath it as cut"]}, "method": {"name": "r²SCAN on a slab, with HSE06 for the band edges that are marked so", "program": "our DFT code", "known_error": "In our tests on ten faces, ionisation energies were on average 0.4 eV off in HSE06 and 0.8 in r²SCAN, and up to 1.1 and 1.7 too low (MgO), and seven faces' affinities 0.3 and 0.4 eV off on average, and up to 0.9 and 1.2; the surface energy is untested."}, "notes": ["The band edges are the crystal's own, and leave out the face's states in the gap, which either side may hold.", "The cut breaks 15.6 Ba–O (2.82 to 3.33 Å), 2.6 Bi–O (2.11 Å) and 2.6 Nd–O (2.34 Å) bonds per nm², besides 5.2 Ba–O (3.40 Å) contacts, for the two new faces together.", "The slab's two sides differ, so its energy and stress are their means, and any pair of numbers is in the order of the terminations.", "The band edges leave out the 4f levels of Nd, which may really lie in the gap and set the ionisation energy or the affinity.", "The slab is bare and stoichiometric. A learned potential (PET-OMat) chose its cut and starting positions, from which r²SCAN relaxed it, with its middle held. A reconstruction may have been missed.", "The remaining notes are on the crystal's structure and ground state.", "Nd is calculated as trivalent, with its 4f electrons held in the core, so their moment and levels are left out. Its PAW file is pslibrary's, regenerated with an added f projector that was set by agreement with VASP.", "The gap in r²SCAN is usually too narrow, but the 4f levels that are left out, above all Pr's and Tb's, can really lie inside a wide gap, and make the real one narrower still.", "The ground state's values with spin–orbit coupling are our DFT code's without it, plus the changes that VASP finds in r²SCAN, since our DFT code can't add it with our PAW files that hold 4f electrons in the core."], "structure": {"cell": {"a": 10.659, "b": 6.169, "c": 6.222, "beta": 125.24}, "sites": [["Ba", "4i", 0.2481, 0, 0.7413], ["Nd", "2a", 0, 0, 0], ["Bi", "2d", 0, 0.5, 0.5], ["O", "4i", 0.2638, 0, 0.1918], ["O", "8j", 0.0395, 0.2604, 0.3042]], "relaxed_in": "r²SCAN", "starting_structure": "a calculated one from the Materials Project", "slab": {"atoms": 50, "thickness_A": 21.8, "surface_cell": {"a": 6.17, "b": 6.22, "gamma": 90.0}}}, "values": {"mean_surface_energy_J_per_m2": 0.98, "ionisation_energy_eV": [4.47, 5.44], "electron_affinity_eV": [1.92, 2.89], "ionisation_energy_hse06_eV": [5.18, 6.05], "electron_affinity_hse06_eV": [1.66, 2.52], "filled_surface_states_above_valence_top_eV": 0.54, "empty_surface_states_below_conduction_bottom_eV": 0.85, "mean_tensile_surface_stress_averaged_over_directions_N_per_m": 0.9, "outer_atoms_move_out_from_slab_middle_A": [{"O": -0.05}, {"O": -0.21}]}, "ground_state": {"method": "r²SCAN", "program": "our DFT code", "energy_above_hull_meV_per_atom": 0, "magnetic_order_without_4f_moments": "none"}, "notes_on_the_results": {"notes": ["The values leave out spin–orbit coupling, which takes the crystal's gap from 2.55 to 2.56 eV, and can move both band edges."]}, "run_times": {"this_property": ["The learned potential PET-OMat, first guess at the structure, which DFT may not use (10 atoms): 8 s on 4 vCPUs (AMD EPYC).", "The learned potential PET-OMat, screening and relaxations of candidate slabs, 3 runs (at most 128 atoms): from 99 s (1 face) to 8.0 min (12 faces) on 16 vCPUs (AMD EPYC), summing to 11 min.", "Our DFT code, r²SCAN single point, 18 runs: from 10 s (20 atoms, 54 k-points) to 10 min (100 atoms, 49 k-points, cell with vacuum) on 16 vCPUs (AMD EPYC), summing to 21 min.", "Our DFT code, r²SCAN single point, 6 runs: from 10 s (10 atoms, 80 k-points) to 22 s (30 atoms, 4 k-points, cell with vacuum) on 4 vCPUs (AMD EPYC), summing to 98 s.", "Our DFT code, r²SCAN relaxation in a fixed cell, 8 runs (cell with vacuum): from 20 s (30 atoms, 9 k-points, 6 steps) to 88 s (60 atoms, 6 k-points, 14 steps) on 16 vCPUs (AMD EPYC), summing to 6.4 min.", "Our DFT code, r²SCAN single point with band energies, 4 runs (cell with vacuum): from 53 s (50 atoms, 16 k-points, bands at 16 k-points) to 85 s (80 atoms, 8 k-points, bands at 17 k-points) on 16 vCPUs (AMD EPYC), summing to 4.7 min.", "Our DFT code, r²SCAN single point with band energies, 2 runs (10 atoms, bands at 1 k-point): 9 s (60 k-points) and 9 s (48 k-points) on 4 vCPUs (AMD EPYC).", "Our DFT code, HSE06 single point with band energies (10 atoms, 60 k-points, bands at 5 k-points): 79 s on 16 vCPUs (AMD EPYC).", "Our DFT code, HSE06 single point, 3 runs (4 k-points, cell with vacuum): from 5.4 min (30 atoms) to 1.8 h (60 atoms) on 16 vCPUs (AMD EPYC), summing to 2.0 h.", "Together these used 44 vCPU-hours.", "These runs were for 6 cuts of its faces together."]}}